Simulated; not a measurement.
{"formula": "TlCeAlS4", "space_group": "P2_1/m", "property": "effective masses", "method": {"name": "r²SCAN+rVV10 without spin–orbit coupling or phonons, as the bare bands' conductivity masses, averaged over each edge's carriers at 300 K", "program": "The DFT code and BoltzTraP2 26.3.1"}, "notes": ["A carrier's mass is the harmonic mean over directions.", "The distance to the next band is the least at one k-point, among the states within 0.1 eV of the edge.", "A density-of-states mass gives the effective density of states at 300 K, and can lie under the conductivity mass where a band isn't parabolic.", "Spin–orbit coupling on its heavy atoms can change the masses markedly.", "Values are capped at 50 mₑ. A heavier mass is only rough, and the interpolation's noise can make it far too light.", "The remaining notes are on the crystal's structure and ground state.", "r²SCAN leaves the 4f electron of trivalent Ce at the Fermi level, which can make an insulator a metal. A partly filled 4f shell has several states in r²SCAN, and a calculation can end in one that is up to 0.1 eV per atom above the lowest.", "Without spin–orbit coupling, a narrow gap in r²SCAN+rVV10 of a compound of Sb, Te, Hg or Tl can be too wide as well as too narrow."], "caution": "Some of these results are doubtful; see the notes after them.", "structure": {"cell": {"a": 6.506, "b": 6.466, "c": 8.646, "beta": 108.77}, "sites": [["Tl", "2e", 0.2364, 0.25, 0.4387], ["Ce", "2e", 0.2658, 0.25, 0.9438], ["Al", "2e", 0.7212, 0.25, 0.8195], ["S", "2e", 0.9245, 0.25, 0.6581], ["S", "2e", 0.9396, 0.25, 0.0797], ["S", "4f", 0.4851, 0.5096, 0.7889]], "relaxed_in": "r²SCAN+rVV10", "starting_structure": "a calculated one from the Alexandria database"}, "values": {"electron_mass_mₑ": 34, "electron_masses_by_direction_mₑ": {"along a": 17, "along b": 34, "normal to the ab plane": "over 50"}, "electron_density_of_states_mass_mₑ": 22, "effective_density_of_conduction_states_at_300_K_per_cm3": 2.5e+21, "conduction_bottom_at": "Γ", "distance_to_the_next_conduction_band_eV": 0.0, "hole_mass_mₑ": 0.68, "hole_masses_by_direction_mₑ": {"along b": 0.28, "along a": 1.3, "normal to the ab plane": 7.5}, "hole_density_of_states_mass_mₑ": 1.2, "effective_density_of_valence_states_at_300_K_per_cm3": 3.1e+19, "valence_top_at": "Γ", "distance_to_the_next_valence_band_eV": 0.23}, "ground_state": {"method": "r²SCAN+rVV10", "program": "dft", "energy_above_hull_meV_per_atom": 82, "magnetic_order": "none"}, "notes_on_the_results": {"notes": ["Electrons, whose edge lies at Γ: 17.1 mₑ along a, 34.3 along b and 540 normal to the ab plane, with a harmonic mean of 33.5. Their density-of-states mass, with all bands and valleys, is 21.7 mₑ. At the edge's own wavevector, the next band lies 0.07 eV higher. Among the states within 0.1 eV of the edge, that vertical distance falls to zero.", "The gap of these bands, 0.58 eV, is well under HSE06's with spin–orbit coupling, 1.26, so a light band's mass is probably too light.", "The conduction band may be cerium's 4f, which r²SCAN misplaces.", "The remaining notes are on the crystal's structure and ground state.", "Its Ce comes out tetravalent, with no moment, which is doubtful in a compound without N, O, F or Cl: in our tests Ce was trivalent in all 30 such compounds that had a gap and a measured structure, though most of their formulas ask for that. So the real crystal, if it exists, may have moments on Ce, and then a narrower gap or none, whatever the method's usual error."], "on_the_method": {"known_error": "We have no test on bands as narrow as its electrons', whose masses depend strongly on the functional, and whose real carriers often hop as small polarons."}}, "run_times": {"this_property": ["r²SCAN+rVV10 single point with band energies, 6 runs (14 atoms, 72 k-points): from 7 s (bands at 199 k-points) to 37 s (bands at 320 k-points) on 16 vCPUs, summing to 1.8 min.", "r²SCAN+rVV10 single point with band energies (14 atoms, 72 k-points, bands at 1 k-point): 25 s on 4 vCPUs (Intel Xeon).", "BoltzTraP2, band interpolation and Boltzmann transport (14 atoms, 16 bands, 730 irreducible k-points): 26 s on 4 vCPUs (AMD EPYC).", "Together these used 32 vCPU-minutes."]}}